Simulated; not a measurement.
{"formula": "BaNbF6", "space_group": "R-3m", "property": "magnetic ordering temperature, exchange couplings and magnons", "method": {"name": "r²SCAN fit to collinear orders' energies, with a classical Monte Carlo", "program": "The DFT code and UppASD 6.0.2", "known_error": "On insulators in our tests, it came within a quarter of the measured ordering temperature for 8 of 17, and was mostly too high."}, "notes": ["These values belong to the calculated collinear order, which may well not be the real one, and another order would have others.", "The couplings are from the energies of collinear orders, with the relaxed crystal held. 16 runs were made, in cells of up to 32 atoms. The k-meshes have 40 to 80 points.", "The Curie–Weiss temperature is much rougher than an ordering temperature, and can have the wrong sign where couplings compete.", "A coupling's neighbours are the number of such pairs that an atom of its first site has, on average.", "With the same couplings, quantum spins S would have mean-field and Curie–Weiss temperatures (S + 1)/S times as large as these classical ones.", "The remaining notes are on the crystal's structure and ground state.", "r²SCAN can choose the wrong magnetic order, or give one to a crystal that really has none."], "caution": "The crystal's structure or ground state is in some doubt; see the notes after the results.", "values": {"curie_temperature_K": 0.99, "mean_field_temperature_K": 1.3, "curie_weiss_temperature_K": 1.3, "model_keeps_the_order": true, "magnon_bandwidth_meV": 1.2, "spin_wave_stiffness_meV_Å2": 3.1, "exchange_stiffness_pJ_per_m": 0.01, "mean_spins_with_what_they_induce_μB": {"Nb": 1.0}, "chief_couplings": [{"pair": "Nb–Nb", "distance_Å": 5.01, "neighbours": 6, "J_meV": 0.03}, {"pair": "Nb–Nb", "distance_Å": 6.55, "neighbours": 6, "J_meV": 0.04}, {"pair": "Nb–Nb", "distance_Å": 7.29, "neighbours": 2, "J_meV": -0.02}, {"pair": "Nb–Nb", "distance_Å": 7.6, "neighbours": 6, "J_meV": 0.0}, {"pair": "Nb–Nb", "distance_Å": 9.1, "neighbours": 6, "J_meV": -0.01}]}, "structure": {"cell": {"a": 7.597, "c": 7.292}, "sites": [["Ba", "3a", 0, 0, 0], ["Nb", "3b", 0, 0, 0.5], ["F", "18h", 0.1226, 0.8774, 0.657]], "relaxed_in": "r²SCAN", "starting_structure": "a calculated one, made by putting other elements into a structure from the Materials Project or the Crystallography Open Database and relaxing it with the learned potential PET-OMat"}, "ground_state": {"method": "r²SCAN", "program": "dft", "energy_above_hull_meV_per_atom": 45, "magnetic_order": "ferromagnetic", "kind_of_order_is_decided_in_this_method": false}, "notes_on_the_results": {"notes": ["They are fitted to E = −Σ J e·e over pairs of unit vectors, so a positive J favours parallel spins. There are 5 couplings, out to 9.1 Å, which take in those of longer bonds. The fit misses the energies by 0.00 meV per spin, where those energies span 0.29 meV per spin.", "All of one atom's couplings add up to: Nb +0.34 meV.", "In the model this order is stable against every small turn, so no spiral, canting or other order lies lower.", "The magnons are from linear spin-wave theory without anisotropy. Their stiffness is the geometric mean of three principal values that run from 2.7 to 4.0 meV Å².", "The remaining notes are on the crystal's structure and ground state.", "Another structure of this formula, one from OQMD in space group C2/m, lies 6 meV per atom below the crystal.", "The magnetic order is undecided, since the lowest states are too close to rank with confidence.", "The gap depends on the order: in r²SCAN and on the same k-points, another state, with opposed spins and no net moment, has a gap that is 0.10 eV wider.", "Without a U, the gap in r²SCAN of a compound with moments on an open d shell can be several times too narrow."]}, "run_times": {"this_property": ["r²SCAN single point, 14 runs (spin-polarised): from 5 s (16 atoms, 80 k-points) to 30 s (32 atoms, 40 k-points) on 16 vCPUs, summing to 4.1 min.", "r²SCAN single point, 2 runs (16 atoms, 80 k-points, spin-polarised): 18 to 19 s each on 4 vCPUs (Intel Xeon).", "UppASD, classical Heisenberg Monte Carlo temperature scan with the model's ground state and spin waves (1 spin and 13 couplings per cell, supercells of some thousands of spins): 16 s on 16 vCPUs (Intel Xeon).", "Together these used 73 vCPU-minutes."]}}